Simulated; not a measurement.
{"formula": "NaRaTiNbO6", "space_group": "F-43m", "property": "electric field gradients and quadrupole couplings", "method": {"name": "r²SCAN", "program": "dft", "known_error": "In our tests on 74 crystals, 83 quadrupole couplings of various elements lay typically 10% from the measured ones, and within 25% four times in five, though small ones can be far off."}, "notes": ["The gradients are for atoms at rest. Vzz is the tensor's principal value of largest size. A coupling is the size of eQVzz/h, for the isotope's tabulated quadrupole moment Q (Stone, IAEA, INDC(NDS)-0833, 2021).", "The values leave out spin–orbit coupling.", "The remaining notes are on the crystal's structure and ground state.", "Nearly all the compounds of Ra from which the hull is built are copies of like elements' compounds, so a missing competing phase is likelier than usual.", "The gap in r²SCAN is typically 20 to 30% too narrow, by our tests."], "structure": {"cell": {"a": 8}, "sites": [["Na", "4a", 0, 0, 0], ["Ra", "4b", 0.5, 0.5, 0.5], ["Ti", "4c", 0.25, 0.25, 0.25], ["Nb", "4d", 0.75, 0.75, 0.75], ["O", "24g", 0.0009, 0.25, 0.25]], "relaxed_in": "r²SCAN", "starting_structure": "a guess, made by putting other elements into another crystal's structure, with its cell estimated from like compounds, by learned potentials and a fit to DFT's volumes"}, "values": {"sites": {"Na": {"Vzz_1e21_V_per_m2": 0.0}, "Ra": {"Vzz_1e21_V_per_m2": 0.0}, "Ti": {"Vzz_1e21_V_per_m2": 0.0}, "Nb": {"Vzz_1e21_V_per_m2": 0.0}, "O": {"Vzz_1e21_V_per_m2": 2.38, "asymmetry": 0.03, "Vzz_axis": "along ⟨100⟩ (along its bonds to Nb and Ti)", "isotope": "17O", "quadrupole_coupling_size_MHz": 1.48, "highest_NQR_line_MHz": 0.443}}}, "ground_state": {"method": "r²SCAN", "program": "dft", "energy_above_hull_meV_per_atom": 53, "magnetic_order": "none"}, "notes_on_the_results": {"notes": ["Among the atoms of O, Vzz lies along 3 different directions.", "By Löwdin's projections, O's p orbital along the axis of Vzz holds 1.61 electrons, and the two across it 1.68 each on average. These counts move charge from anions to cations, so they compare only between sites with like neighbours, and to about 0.03 electron. In our tests an imbalance of under 0.2 electron followed the gradient poorly."]}, "run_times": {"this_property": ["r²SCAN single point with electric field gradients (10 atoms, 7×7×7 k-mesh): 11 s on 4 vCPUs (Intel Xeon).", "r²SCAN single point (10 atoms, 7×7×7 k-mesh): 11 s on 4 vCPUs (Intel Xeon).", "Together these used 88 vCPU-seconds."]}}